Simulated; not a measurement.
{"formula": "La2ScGe2", "space_group": "P4/mbm", "property": "electric field gradients and quadrupole couplings", "method": {"name": "r²SCAN", "program": "dft", "known_error": "In our tests on 74 crystals, none a known magnet or with a U, 83 quadrupole couplings lay typically 10% from the measured ones, but small ones can be far off, and in four salts with nearly degenerate d orbitals Fe's Mössbauer splittings were mostly 1.6 to 3 times too large."}, "notes": ["The gradients are for atoms at rest. Vzz is the tensor's principal value of largest size. A coupling is the size of eQVzz/h, for the isotope's tabulated quadrupole moment Q (Stone, IAEA, INDC(NDS)-0833, 2021).", "The gradients are those of the magnetic state, whose order, uneven filling of the orbitals or slight distortion can give a site a gradient or an asymmetry that the structure's symmetry forbids. Where it makes a site's atoms differ, the largest is given. An NQR line leaves out the hyperfine field of that order, which would split it."], "caution": "Some of these results are doubtful; see the notes after them.", "structure": {"cell": {"a": 7.587, "c": 4.561}, "sites": [["La", "4g", 0.1754, 0.6754, 0], ["Sc", "2b", 0, 0, 0.5], ["Ge", "4h", 0.3756, 0.8756, 0.5]], "relaxed_in": "r²SCAN", "starting_structure": "a calculated one from the Alexandria database"}, "values": {"sites": {"La": {"Vzz_1e21_V_per_m2": 8.4, "asymmetry": 0.2, "isotope": "139La", "quadrupole_coupling_size_MHz": 41.9, "highest_NQR_line_MHz": 8.93}, "Sc": {"Vzz_1e21_V_per_m2": 3.11, "asymmetry": 0.0, "Vzz_axis": "along c", "isotope": "45Sc", "quadrupole_coupling_size_MHz": 16.6, "highest_NQR_line_MHz": 3.55}, "Ge": {"Vzz_1e21_V_per_m2": 10.0, "asymmetry": 0.35, "isotope": "73Ge", "quadrupole_coupling_size_MHz": 47.5, "highest_NQR_line_MHz": 7.84}}}, "ground_state": {"method": "r²SCAN", "program": "dft", "energy_above_hull_meV_per_atom": 61, "magnetic_order": "ferromagnetic"}, "notes_on_the_results": {"notes": ["At La and Ge, a coarser mesh of k-points may change the gradient by up to a quarter, or by 0.04 × 10²¹ V/m² where it is small.", "The remaining notes are on the crystal's structure and ground state.", "DFT often gives a metal weak moments that the real one lacks, so this one's may not be real."]}, "run_times": {"this_property": ["r²SCAN single point with electric field gradients, 2 runs (10 atoms, spin-polarised): 58 s (700 k-points) and 2.5 min (1,536 k-points) on 16 vCPUs (Intel Xeon)."]}}